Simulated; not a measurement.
{"formula": "Y2AgAuS4", "space_group": "P-6m2", "property": "piezoelectric response", "method": {"name": "r²SCAN+rVV10, from the Berry phases and stresses of strained cells, the Born charges and the vibrations at Γ, at 0 K, with the response to a field in r²SCAN", "program": "dft", "known_error": "In our tests of r²SCAN on three crystals like wurtzite, d₃₃ was 2 to 20% from the measured one, and a soft crystal's coefficients, or those whose electrons' and atoms' parts largely cancel, can be much further off."}, "notes": ["The values leave out spin–orbit coupling.", "The remaining notes are on the crystal's structure and ground state.", "r²SCAN+rVV10 puts Cu's and Ag's filled d levels too high, so such a compound's gap is typically 0.6 to 1.1 eV too narrow, and can close.", "With spin–orbit coupling a gap in r²SCAN+rVV10 is usually too narrow, so it needn't be nearer the real one than the gap without."], "caution": "Some of these results are doubtful; see the notes after them.", "values": {"largest_longitudinal_e_C_per_m2": null, "largest_longitudinal_d_pC_per_N": null, "largest_shear_d_pC_per_N": null, "size_of_hydrostatic_d_pC_per_N": null, "largest_longitudinal_g_mV_m_per_N": null, "largest_thickness_coupling_k2_percent": null, "largest_shear_thickness_coupling_k2_percent": null, "largest_clamped_film_e31f_C_per_m2": null, "largest_harvesting_figure_GPa": null, "e_C_per_m2": null, "d_pC_per_N": null}, "structure": {"cell": {"a": 4.046, "c": 14.884}, "sites": [["Ag", "1a", 0, 0, 0], ["Y", "2h", "1/3", "2/3", 0.2523], ["Au", "1f", "2/3", "1/3", 0.5], ["S", "2g", 0, 0, 0.157], ["S", "2i", "2/3", "1/3", 0.3469]], "relaxed_in": "r²SCAN+rVV10", "starting_structure": "a calculated one from the Open Quantum Materials Database"}, "ground_state": {"method": "r²SCAN+rVV10", "program": "dft", "energy_above_hull_meV_per_atom": 85, "magnetic_order": "none"}, "notes_on_the_results": {"notes": ["No reliable coefficients were found. The lowest vibration at Γ has a frequency of 14i cm⁻¹, which is within its error of zero, so the calculation can't tell whether the crystal would distort. That vibration's kinetic energy is 58% Y and 42% S."]}, "run_times": {"this_property": ["r²SCAN+rVV10 finite-difference Γ-point phonons with their ground state (8 atoms, 98 k-points): 25 s on 16 vCPUs (AMD EPYC).", "r²SCAN DFPT permittivity and Born charges with their ground state (8 atoms, 98 k-points, further k-points of its own for the field's response): 21 s on 16 vCPUs (AMD EPYC).", "Together these used 12 vCPU-minutes."]}}